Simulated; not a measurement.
{"material": "amorphous Y₁O₁.₀₉N₀.₂₇ on monolayer WSe₂", "family": "amorphous insulators on monolayer channels", "design": {"channel": "WSe2", "host": "Y", "guest": null, "share": 0.4, "nitrogen": 0.2}, "what": "one periodic stack of amorphous Y₁O₁.₀₉N₀.₂₇ and monolayer WSe₂, with two interfaces", "formula": "W12Y50H8N14O58Se24", "method": "A stack is periodic, with one perfect trigonal prismatic sheet of 12 formula units between the two faces of a film of the insulator. The film was melted and quenched alone by the learned potential PET-MAD, with every mass set to 25 u, and four hydrogens on each face, which extra anions balance (two H₂O in an oxide). Restraints kept it within 21 Å, the anions apart, and each hydrogen on an anion near its face. That potential, with D3's dispersion, laid the sheet on the film and set the stack's height. Then r²SCAN+rVV10 relaxed its atoms for up to about eight steps at Γ, and r²SCAN at one other k-point lined up the sheet and the film's middle by the potentials at their atoms. The insulator's edges are medians over 6 cells of the glass alone, which PET-MAD quenched and r²SCAN relaxed. They are from PBE0 with 1/ε∞ of exact exchange, in one snapshot of PET-MAD's zero-point and 300 K vibrations. The sheet is cut from the 2H crystal, as r²SCAN+rVV10 relaxes that. Its edges are the free sheet's in HSE06, each moved as spin–orbit coupling moves r²SCAN's. The code is our DFT code, but for the crystal, the spin–orbit shifts and the glass's ε∞, which are VASP's.", "check_against_measurements": {"summary": "This method failed its check, against 20 barriers for holes by photoemission on MoS₂ and WS₂ of one or more layers. A change of insulator was 1.31 eV off (root mean square), where 0.5 was allowed and predicting no change gives 1.28. The values were 1.0 eV off, and the worst, one each of TiO₂ and ZnO, 2.5 eV. Three changes of channel on silica were 0.95 eV off, against 0.57. Six conduction edges by internal photoemission were from 0.4 eV too low to 1.4 eV too high. These figures are from before hydrogen was tethered to the anions in the melt. The channel's gap, which the barrier for electrons subtracts, is unchecked, as are the density, the permittivity and the bonds.", "properties": {}}, "caveats": ["The barriers rest on the dipoles of the film's faces, which the potential and the assumed amount of hydrogen set, and the standard errors leave that out. The potential feels no long-range field, and nothing keeps a film unpolarised. So a stack's barriers are for the film's middle, between faces whose own can differ by 2 eV. An insulator that is grown on a sheet may meet it quite differently, and its screening of the sheet's gap isn't included.", "A stack has a gap if r²SCAN gives it over 0.3 eV at its one k-point. The others are averaged in, and the mean is unsound if they are the majority.", "By our own rule, a cell is partly crystallised if its cations' strongest Bragg peak is over half a perfect crystal's. Glassy ones have 0.15 to 0.4 of it, and some lie between.", "The hybrid's gaps of these glasses can miss those of real films by about 2 eV either way. Silica's is 9.9 eV against a measured 8.9 (Afanas'ev and Stesmans, 2000).", "The quick quench leaves defects in some films, such as molecules of water, or silicon with under four anions."], "this_stack": {"electron_barrier_ev": 2.382, "hole_barrier_ev": -0.345, "r2scan_gap_at_one_k_point_ev": 0.106}, "mean_of_all_stacks": {"electron_barrier_ev": 2.386, "hole_barrier_ev": -0.349, "percent_with_a_gap": 56.25}, "partly_crystallised": false, "strongest_bragg_peak_of_the_cations": 0.497, "closest_pair_across_without_hydrogen": {"atoms": "Se–O", "angstrom": 2.98}, "hydrogens_on_no_anion": 0, "oxygens_with_two_or_more_hydrogens": 0, "quench_ps": 14.7, "structure_from_learned_potential": {"lattice_angstrom": [[11.424, 0.0, 0.0], [-5.712, 9.894, 0.0], [0.0, 0.0, 25.48]], "sites_fractional": [["W", 0.1915, 0.6883, 0.0514], ["Se", 0.8573, 0.3539, 0.9849], ["Se", 0.8587, 0.3555, 0.1163], ["W", 0.3581, 0.02, 0.0516], ["Se", 0.0264, 0.6898, 0.9859], ["Se", 0.024, 0.6847, 0.117], ["W", 0.1917, 0.188, 0.0513], ["Se", 0.8625, 0.8551, 0.989], ["Se", 0.8573, 0.8531, 0.1176], ["W", 0.3583, 0.5221, 0.0504], ["Se", 0.0234, 0.1858, 0.9873], ["Se", 0.0257, 0.1896, 0.1172], ["W", 0.5245, 0.8552, 0.0522], ["Se", 0.191, 0.5217, 0.9855], ["Se", 0.1914, 0.5207, 0.1161], ["W", 0.5256, 0.3553, 0.0499], ["Se", 0.1914, 0.0199, 0.9865], ["Se", 0.1927, 0.0223, 0.1169], ["W", 0.6913, 0.6879, 0.0512], ["Se", 0.3578, 0.354, 0.9851], ["Se", 0.3594, 0.3561, 0.1151], ["W", 0.8578, 0.0212, 0.0527], ["Se", 0.5259, 0.6905, 0.986], ["Se", 0.5242, 0.6871, 0.1166], ["W", 0.6927, 0.1881, 0.0511], ["Se", 0.359, 0.8553, 0.9867], ["Se", 0.3572, 0.8537, 0.1178], ["W", 0.8591, 0.5214, 0.0502], ["Se", 0.5243, 0.1861, 0.9856], ["Se", 0.5262, 0.1891, 0.1152], ["W", 0.0266, 0.8532, 0.0529], ["Se", 0.6919, 0.5224, 0.9847], ["Se", 0.6927, 0.5217, 0.1147], ["W", 0.024, 0.3547, 0.0507], ["Se", 0.6916, 0.0206, 0.9868], ["Se", 0.6914, 0.022, 0.1175], ["O", 0.6276, 0.6454, 0.5051], ["O", 0.578, 0.424, 0.4071], ["Y", 0.0219, 0.6493, 0.4229], ["N", 0.2448, 0.102, 0.4071], ["O", 0.593, 0.7648, 0.3989], ["O", 0.6936, 0.999, 0.3119], ["N", 0.9709, 0.0491, 0.7898], ["Y", 0.9386, 0.0938, 0.8676], ["Y", 0.8204, 0.1135, 0.757], ["Y", 0.1456, 0.1879, 0.5447], ["O", 0.9848, 0.0923, 0.6077], ["O", 0.0286, 0.6657, 0.7371], ["Y", 0.6936, 0.6455, 0.4222], ["O", 0.4358, 0.847, 0.4567], ["Y", 0.0259, 0.2983, 0.629], ["Y", 0.6005, 0.4367, 0.3155], ["Y", 0.3196, 0.6269, 0.6398], ["O", 0.1364, 0.2704, 0.3637], ["N", 0.5582, 0.3854, 0.225], ["O", 0.4223, 0.8594, 0.3469], ["O", 0.4056, 0.36, 0.7645], ["O", 0.8451, 0.5435, 0.3666], ["Y", 0.8259, 0.3865, 0.8258], ["Y", 0.3449, 0.3204, 0.4122], ["Y", 0.7265, 0.3131, 0.6701], ["O", 0.6734, 0.0836, 0.6897], ["Y", 0.0548, 0.9887, 0.6582], ["Y", 0.9381, 0.4478, 0.3141], ["O", 0.0095, 0.3115, 0.2714], ["N", 0.0162, 0.6486, 0.2653], ["Y", 0.8133, 0.2447, 0.5201], ["O", 0.7051, 0.0166, 0.5174], ["Y", 0.791, 0.8622, 0.5371], ["O", 0.6312, 0.9087, 0.7812], ["Y", 0.5548, 0.0801, 0.317], ["Y", 0.5916, 0.4871, 0.8234], ["O", 0.2192, 0.445, 0.7761], ["N", 0.3512, 0.0281, 0.2751], ["Y", 0.4914, 0.8945, 0.7218], ["O", 0.3356, 0.3, 0.499], ["O", 0.0198, 0.2615, 0.7122], ["O", 0.8399, 0.3461, 0.7427], ["O", 0.5076, 0.0722, 0.5775], ["O", 0.2181, 0.2135, 0.2458], ["O", 0.2322, 0.1444, 0.7025], ["Y", 0.7217, 0.3378, 0.4122], ["Y", 0.2336, 0.5208, 0.8556], ["O", 0.5983, 0.2974, 0.8157], ["Y", 0.3517, 0.668, 0.3987], ["N", 0.9751, 0.9616, 0.329], ["O", 0.8737, 0.2795, 0.3761], ["O", 0.3218, 0.6813, 0.7275], ["Y", 0.4527, 0.207, 0.5335], ["O", 0.0522, 0.5167, 0.8235], ["O", 0.6786, 0.8349, 0.6119], ["O", 0.016, 0.9903, 0.5115], ["Y", 0.8874, 0.7379, 0.7745], ["N", 0.1428, 0.8698, 0.6185], ["Y", 0.0658, 0.3711, 0.4218], ["O", 0.3004, 0.4875, 0.4468], ["O", 0.8052, 0.572, 0.8321], ["Y", 0.5937, 0.7754, 0.3153], ["Y", 0.3511, 0.0155, 0.6455], ["O", 0.7616, 0.5136, 0.6425], ["Y", 0.3624, 0.1735, 0.215], ["Y", 0.2422, 0.3888, 0.295], ["O", 0.4311, 0.857, 0.6339], ["N", 0.3282, 0.7595, 0.8557], ["O", 0.3923, 0.6027, 0.3128], ["Y", 0.6466, 0.97, 0.4294], ["Y", 0.4126, 0.5083, 0.529], ["O", 0.5122, 0.2379, 0.6791], ["Y", 0.0982, 0.5369, 0.5388], ["Y", 0.3769, 0.8582, 0.5348], ["O", 0.8127, 0.2472, 0.6035], ["N", 0.128, 0.5526, 0.3693], ["O", 0.9586, 0.5974, 0.5607], ["N", 0.092, 0.5209, 0.6423], ["O", 0.684, 0.3036, 0.3162], ["N", 0.3559, 0.9676, 0.7388], ["O", 0.2466, 0.3816, 0.6016], ["Y", 0.3914, 0.3362, 0.648], ["O", 0.3247, 0.6423, 0.553], ["N", 0.4655, 0.5946, 0.842], ["O", 0.1602, 0.2784, 0.8659], ["O", 0.9021, 0.7993, 0.6918], ["O", 0.2949, 0.1557, 0.5957], ["Y", 0.0645, 0.8275, 0.535], ["Y", 0.202, 0.0822, 0.3214], ["O", 0.168, 0.7243, 0.4913], ["Y", 0.071, 0.4853, 0.7365], ["Y", 0.4376, 0.1844, 0.759], ["O", 0.6981, 0.6596, 0.3224], ["O", 0.4672, 0.5617, 0.6663], ["O", 0.8659, 0.0424, 0.419], ["Y", 0.7001, 0.6781, 0.6585], ["O", 0.567, 0.1123, 0.4053], ["O", 0.0865, 0.8803, 0.8169], ["O", 0.8518, 0.7469, 0.5821], ["Y", 0.992, 0.6628, 0.6485], ["Y", 0.4341, 0.5698, 0.7535], ["O", 0.7641, 0.8851, 0.8851], ["N", 0.1321, 0.8317, 0.366], ["O", 0.3037, 0.9922, 0.5039], ["Y", 0.2082, 0.7933, 0.7876], ["Y", 0.9242, 0.7493, 0.3172], ["O", 0.934, 0.436, 0.466], ["Y", 0.909, 0.115, 0.3356], ["Y", 0.2331, 0.7916, 0.3017], ["Y", 0.0136, 0.9646, 0.4228], ["N", 0.8992, 0.7459, 0.4557], ["Y", 0.162, 0.2337, 0.7645], ["Y", 0.5502, 0.8092, 0.855], ["O", 0.5274, 0.4212, 0.5767], ["O", 0.0355, 0.3118, 0.525], ["O", 0.6629, 0.6277, 0.7513], ["Y", 0.3275, 0.9661, 0.42], ["Y", 0.6528, 0.0097, 0.6096], ["O", 0.8381, 0.1936, 0.8376], ["O", 0.6727, 0.325, 0.5027], ["O", 0.386, 0.3292, 0.3256], ["Y", 0.7438, 0.5351, 0.5494], ["H", 0.0066, 0.6433, 0.2253], ["H", 0.5445, 0.4531, 0.2037], ["H", 0.9924, 0.284, 0.2351], ["H", 0.6426, 0.3911, 0.2089], ["H", 0.0728, 0.9583, 0.8115], ["H", 0.7789, 0.818, 0.9016], ["H", 0.295, 0.7972, 0.885], ["H", 0.2235, 0.2729, 0.8893]]}, "structure_after_r2scan": {"lattice_angstrom": [[11.424, 0.0, 0.0], [-5.712, 9.894, 0.0], [0.0, 0.0, 25.48]], "sites_fractional": [["W", 0.2257, 0.7022, 0.0532], ["Se", 0.8917, 0.367, 0.9876], ["Se", 0.893, 0.3696, 0.1192], ["W", 0.3925, 0.0347, 0.054], ["Se", 0.0605, 0.7033, 0.9872], ["Se", 0.0595, 0.6996, 0.1194], ["W", 0.2256, 0.2014, 0.0542], ["Se", 0.8962, 0.8692, 0.9894], ["Se", 0.8917, 0.8661, 0.1199], ["W", 0.3914, 0.5332, 0.053], ["Se", 0.0568, 0.199, 0.9896], ["Se", 0.0585, 0.2018, 0.1199], ["W", 0.5588, 0.8688, 0.0541], ["Se", 0.2251, 0.5346, 0.9875], ["Se", 0.2259, 0.535, 0.1189], ["W", 0.5586, 0.3685, 0.053], ["Se", 0.2256, 0.0344, 0.9886], ["Se", 0.2271, 0.0359, 0.1202], ["W", 0.7257, 0.7023, 0.053], ["Se", 0.3911, 0.3667, 0.9873], ["Se", 0.3926, 0.368, 0.1189], ["W", 0.891, 0.0336, 0.0549], ["Se", 0.5577, 0.7016, 0.9879], ["Se", 0.5583, 0.7002, 0.1189], ["W", 0.7254, 0.2015, 0.0542], ["Se", 0.3933, 0.8695, 0.9881], ["Se", 0.3917, 0.8676, 0.1196], ["W", 0.8945, 0.536, 0.0526], ["Se", 0.559, 0.2009, 0.9881], ["Se", 0.5584, 0.2028, 0.1195], ["W", 0.0608, 0.867, 0.0547], ["Se", 0.726, 0.5355, 0.9871], ["Se", 0.728, 0.5363, 0.1171], ["W", 0.0586, 0.3681, 0.0537], ["Se", 0.7259, 0.036, 0.989], ["Se", 0.7249, 0.0348, 0.1202], ["O", 0.6177, 0.6385, 0.5066], ["O", 0.5657, 0.4191, 0.4064], ["Y", 0.0124, 0.6431, 0.4207], ["N", 0.2322, 0.0984, 0.4052], ["O", 0.5883, 0.7679, 0.4003], ["O", 0.6887, 0.9963, 0.3069], ["N", 0.9581, 0.0483, 0.7947], ["Y", 0.9295, 0.0997, 0.8706], ["Y", 0.8083, 0.1114, 0.7585], ["Y", 0.1332, 0.1814, 0.5428], ["O", 0.9682, 0.0821, 0.6051], ["O", 0.0148, 0.6574, 0.7362], ["Y", 0.6805, 0.6426, 0.423], ["O", 0.4223, 0.8439, 0.4536], ["Y", 0.0129, 0.2897, 0.6278], ["Y", 0.6005, 0.4413, 0.3178], ["Y", 0.3092, 0.6225, 0.639], ["O", 0.1325, 0.2681, 0.3608], ["N", 0.5802, 0.4278, 0.2249], ["O", 0.4179, 0.8452, 0.3399], ["O", 0.3924, 0.3521, 0.7623], ["O", 0.8336, 0.5332, 0.3644], ["Y", 0.818, 0.387, 0.8241], ["Y", 0.334, 0.3157, 0.4092], ["Y", 0.7132, 0.3051, 0.6706], ["O", 0.6605, 0.0782, 0.6912], ["Y", 0.0458, 0.9797, 0.6533], ["Y", 0.9281, 0.4436, 0.3107], ["O", 0.0019, 0.308, 0.269], ["N", 0.0059, 0.6498, 0.2637], ["Y", 0.8001, 0.2378, 0.5205], ["O", 0.6911, 0.0086, 0.518], ["Y", 0.7814, 0.8599, 0.5395], ["O", 0.6216, 0.9058, 0.7829], ["Y", 0.5494, 0.0751, 0.3145], ["Y", 0.5813, 0.4817, 0.8193], ["O", 0.207, 0.4354, 0.7758], ["N", 0.3456, 0.0282, 0.2753], ["Y", 0.4793, 0.8873, 0.7232], ["O", 0.3225, 0.2924, 0.4961], ["O", 0.0061, 0.2513, 0.7113], ["O", 0.8309, 0.3403, 0.7426], ["O", 0.4925, 0.0626, 0.5766], ["O", 0.204, 0.2143, 0.2406], ["O", 0.2161, 0.1334, 0.7012], ["Y", 0.714, 0.3331, 0.4117], ["Y", 0.2251, 0.5174, 0.8542], ["O", 0.5891, 0.2925, 0.8127], ["Y", 0.3412, 0.6609, 0.3967], ["N", 0.9626, 0.9579, 0.3289], ["O", 0.8646, 0.2788, 0.3715], ["O", 0.3079, 0.6731, 0.7287], ["Y", 0.4378, 0.1985, 0.5327], ["O", 0.0477, 0.5209, 0.822], ["O", 0.6686, 0.8299, 0.6134], ["O", 0.0032, 0.9815, 0.5111], ["Y", 0.8794, 0.7306, 0.772], ["N", 0.1338, 0.858, 0.6155], ["Y", 0.0526, 0.364, 0.4191], ["O", 0.2869, 0.4809, 0.446], ["O", 0.7938, 0.5692, 0.8318], ["Y", 0.5855, 0.7742, 0.3159], ["Y", 0.3391, 0.005, 0.6452], ["O", 0.7469, 0.5052, 0.6419], ["Y", 0.3824, 0.2123, 0.2303], ["Y", 0.2322, 0.3844, 0.2926], ["O", 0.4222, 0.8515, 0.6356], ["N", 0.3235, 0.7561, 0.8589], ["O", 0.3931, 0.5833, 0.3188], ["Y", 0.6376, 0.9674, 0.4308], ["Y", 0.3993, 0.5, 0.5281], ["O", 0.4975, 0.2278, 0.6782], ["Y", 0.087, 0.5296, 0.5374], ["Y", 0.364, 0.8523, 0.5325], ["O", 0.7981, 0.2394, 0.6038], ["N", 0.1191, 0.5485, 0.3659], ["O", 0.9429, 0.5851, 0.5589], ["N", 0.0804, 0.5136, 0.6416], ["O", 0.6713, 0.2981, 0.3106], ["N", 0.3414, 0.9572, 0.7397], ["O", 0.2337, 0.3727, 0.6], ["Y", 0.3773, 0.3274, 0.6473], ["O", 0.3146, 0.6375, 0.5522], ["N", 0.4582, 0.5908, 0.8411], ["O", 0.1496, 0.2834, 0.871], ["O", 0.8932, 0.7955, 0.6902], ["O", 0.2778, 0.146, 0.5947], ["Y", 0.0499, 0.8165, 0.5328], ["Y", 0.187, 0.073, 0.3197], ["O", 0.1545, 0.7157, 0.4897], ["Y", 0.0618, 0.479, 0.735], ["Y", 0.4234, 0.1751, 0.758], ["O", 0.693, 0.6618, 0.3265], ["O", 0.4536, 0.5542, 0.6658], ["O", 0.862, 0.0535, 0.4187], ["Y", 0.6886, 0.6709, 0.6584], ["O", 0.5596, 0.1064, 0.4027], ["O", 0.074, 0.871, 0.8169], ["O", 0.8417, 0.7396, 0.5815], ["Y", 0.9799, 0.6535, 0.6466], ["Y", 0.4211, 0.5624, 0.7523], ["O", 0.7549, 0.8899, 0.8946], ["N", 0.1261, 0.8296, 0.3642], ["O", 0.2915, 0.9864, 0.5013], ["Y", 0.1947, 0.7808, 0.7886], ["Y", 0.9149, 0.7468, 0.3186], ["O", 0.9214, 0.4279, 0.4631], ["Y", 0.8993, 0.1127, 0.3329], ["Y", 0.2256, 0.7918, 0.2992], ["Y", 0.0, 0.9641, 0.4225], ["N", 0.8906, 0.7432, 0.4503], ["Y", 0.1479, 0.2243, 0.7627], ["Y", 0.5441, 0.8051, 0.856], ["O", 0.5109, 0.4094, 0.5758], ["O", 0.0209, 0.3047, 0.5257], ["O", 0.6527, 0.6202, 0.7489], ["Y", 0.3195, 0.9656, 0.4182], ["Y", 0.6395, 0.0031, 0.6107], ["O", 0.829, 0.1964, 0.8392], ["O", 0.6606, 0.3176, 0.5021], ["O", 0.3808, 0.3089, 0.3158], ["Y", 0.7273, 0.525, 0.55], ["H", 0.9983, 0.6471, 0.2237], ["H", 0.5815, 0.5109, 0.21], ["H", 0.9889, 0.2744, 0.2335], ["H", 0.6705, 0.4372, 0.2145], ["H", 0.0613, 0.9498, 0.814], ["H", 0.7784, 0.8197, 0.8924], ["H", 0.2925, 0.8049, 0.8844], ["H", 0.219, 0.2775, 0.8903]]}, "definitions": "The barrier for holes is the channel's valence edge less the insulator's, and that for electrons is the insulator's conduction edge less the channel's. By our own rule, the glass's valence edge passes over one filled level for every 20 anions, which in oxides usually puts it 0.2 to 0.7 eV under the highest, and with nitrogen can put it further. Its conduction edge passes over up to as many empty levels that are spread over fewer than ten atoms.", "run_times": ["r²SCAN and HSE06 on the channel in our DFT code, 2 runs (3 to 12 atoms): 24 to 45 s each on 16 vCPUs (AMD EPYC, Intel Xeon).", "melt, quench and vibrations of the glass with PET-MAD, 6 runs (97 atoms): 2,168 to 2,797 s each on 4 vCPUs (AMD EPYC).", "r²SCAN relaxation of the glass in our DFT code, 6 runs (97 atoms): 116 to 589 s each on 16 vCPUs (AMD EPYC, Intel Xeon).", "levels of the glass in our DFT code, once with HSE06 and twice with dielectric-dependent PBE0, 6 runs (97 atoms): 223 to 347 s each on 16 vCPUs (AMD EPYC).", "melt and quench of the film with PET-MAD, 16 runs (130 atoms): 1,766 to 2,475 s each on 4 vCPUs (AMD EPYC).", "relaxation of the sheet on the film with PET-MAD and D3, 16 runs (166 atoms): 445 to 884 s each on 4 vCPUs (AMD EPYC).", "r²SCAN+rVV10 relaxation of the stack in our DFT code, 16 runs (166 atoms): 114 to 439 s each on 16 vCPUs (AMD EPYC, Intel Xeon)."]}